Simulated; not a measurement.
{"formula": "SrRhOsO6", "space_group": "P312", "property": "a calculation that gave no result", "of": {"calculation": "magnetocrystalline anisotropy", "settings": {"functional": "r2SCAN", "self-consistent": false}}, "method": {"name": "magnetocrystalline anisotropy, for the crystal as relaxed in r²SCAN", "program": "dft"}, "notes": ["The remaining notes are on the crystal's structure and ground state.", "The ground state's two gaps alone don't show whether spin–orbit coupling has inverted the bands.", "With spin–orbit coupling a gap in r²SCAN is usually too narrow, unless the bands are inverted, so it needn't be nearer the real one than the gap without.", "The magnetic orders were compared without spin–orbit coupling, which is strong on Os, and can change which is lowest.", "r²SCAN can choose the wrong magnetic order, or give one to a crystal that really has none."], "caution": "The crystal's structure or ground state is in some doubt; see the notes after the results.", "structure": {"cell": {"a": 5.259, "c": 5.188}, "sites": [["Sr", "1a", 0, 0, 0], ["Rh", "1d", "1/3", "2/3", 0.5], ["Os", "1f", "2/3", "1/3", 0.5], ["O", "6l", 0.3905, 0.0122, 0.2976]], "relaxed_in": "r²SCAN", "starting_structure": "a calculated one from the Alexandria database"}, "ground_state": {"method": "r²SCAN", "program": "dft", "energy_above_hull_meV_per_atom": 13, "magnetic_order": "antiferromagnetic"}, "notes_on_the_results": {"notes": ["The anisotropy is not settled, since the spins' response to spin–orbit coupling could not be solved in second variation. Self-consistent runs, which don't need that response, weren't made.", "The remaining notes are on the crystal's structure and ground state.", "Without a U, the gap in r²SCAN of a compound with moments on an open d shell can be several times too narrow."]}, "run_times": {"this_calculation": ["r²SCAN single point with force-theorem magnetic anisotropy, stopped by an error (18 atoms, 75 k-points, spin-polarised): 42 s on 16 vCPUs (Intel Xeon).", "r²SCAN single point (18 atoms, 75 k-points, spin-polarised): 68 s on 4 vCPUs (Intel Xeon).", "pymatgen, Ewald sums of magnetic dipoles: 1 s on 4 vCPUs (AMD EPYC).", "Together these used 16 vCPU-minutes."]}}